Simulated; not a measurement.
{"formula": "Rb2LaZn3F12", "space_group": "R-3m", "property": "magnetic ground state among collinear orders", "method": {"name": "r²SCAN", "program": "dft", "known_error": "On oxides and halides that come out as metals without a U in our tests, it told rightly whether a magnet has a net moment or is an antiferromagnet in 25 of 44, and gave moments to 32 of 38 that have no magnetic order. Its competing phases and elements may have used any of our builds. Put on one zero, their energies agreed within 0.13 meV per atom in nine of ten, but about one magnetic run in fifty ended in another state."}, "notes": ["The moments are spins alone, and a site's is that within a sphere whose radius is about 0.4 of its atom's shortest bond.", "A label such as F1 counts that element's sites, in the structure's order.", "Without a U, r²SCAN can turn an insulating oxide or halide with moments into a metal.", "r²SCAN can give a metal moments that are too large, or that the real one lacks, and can choose the wrong order."], "caution": "Some of these results are doubtful; see the notes after them.", "structure": {"cell": {"a": 7.535, "c": 16.618}, "sites": [["Rb", "6c", 0, 0, 0.3921], ["La", "3a", 0, 0, 0], ["Zn", "9d", 0.5, 0, 0.5], ["F", "18h", 0.1237, 0.8763, 0.1465], ["F", "18h", 0.1572, 0.8428, 0.7158]], "relaxed_in": "r²SCAN", "starting_structure": "a calculated one from the Alexandria database"}, "values": {"magnetic_order": "ferromagnetic", "kind_of_order_is_decided_in_this_method": false, "net_moment_μB_per_formula_unit": 1.0, "magnetisation_T": 0.043, "site_moments_μB": {"Zn": 0.12, "F1": 0.06, "F2": 0.05}, "spin_polarisation_at_fermi_level_percent": -99, "whole_band_gap_of_the_insulating_spin_eV": 5.95, "list_of_orders": [{"order": "parallel spins", "energy_meV_per_magnetic_atom": 0}, {"order": "no moments", "energy_meV_per_magnetic_atom": 13.6}]}, "ground_state": {"method": "r²SCAN", "program": "dft", "energy_above_hull_meV_per_atom": 47}, "notes_on_the_results": {"notes": ["By their coarse meshes of k-points, the list's energies can be several meV off.", "The polarisation is averaged over about 0.1 eV, and is negative since it favours the minority spin.", "The magnetic order is undecided, since a rougher run with opposed spins, which are slight within the atomic spheres, ended near or below parallel spins and wasn't followed up. The values are for the lowest of the other states. The pairs that F bridges at over 140° are Zn–F–Zn at 3.77 Å (143°).", "No state is clearly lower than this one, of those found from seven collinear starts. The list's distances and energies, per Zn, are from rougher runs with fewer k-points, on the structure relaxed from parallel spins. With the two compared states relaxed and with the full k-points, the best other state lies 17.4 meV per Zn higher. One rougher run, whose opposed spins are slight within the atomic spheres, ended 0.9 meV per Zn above parallel spins, and isn't counted among the other states. So parallel spins may lead by less or not at all.", "The ground state's Fermi level lies about 0.2 eV below a gap of about 5.6 eV, with 1 hole between them for every 18 atoms. It is a half-metal, with its gap in the majority spin."]}}